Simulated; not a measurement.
{"fragment": "SiH3SiH2", "formula": "Si2H5", "face": "Ni(111)", "about": "Part of a network of reactions for the thermal atomic layer deposition of Ni on itself. The slab was cut from the crystal at rev-vdW-DF2's lattice (a = 3.497 Å), and is 6.1 Å thick, with its lowest 50% of atoms held. It's a magnet in rev-vdW-DF2, with up to 0.7 μB on an atom, and the learned potentials that proposed its structures take no spin. In rev-vdW-DF2's tests of this slab with Cl, CO and an adatom, a finer k-mesh than the energies' moved an energy of adsorption by up to 0.01 eV (0.8%), a wider cell (where the site was the same) by 0.007 eV (0.4%), and more held layers by 0.01 eV (0.6%), where the percentages are of those energies' mean size. r²SCAN+rVV10 makes the clean slab a stronger magnet than rev-vdW-DF2 does (0.81 μB an atom against 0.65), and can stand apart on it: counted from CH₄ and H₂, it puts a C atom 0.48 eV higher, against at most 0.13 on the pure metals without spin.", "method": "Plane-wave PAW DFT. rev-vdW-DF2 made the structures and vibrations, from starts that learned potentials proposed, and r²SCAN+rVV10, optB88-vdW and RPBE are single points on those structures. optB88-vdW is close kin to rev-vdW-DF2, so their agreement shows little, and RPBE has no dispersion, so it binds large fragments too weakly. A star marks what is adsorbed. Each fragment is alone in its cell on a clean face, where a film that grows is crowded and rough. Energies are electronic, with no zero-point energy unless they say so. The slab is Ni64, with its lowest 32 atoms held, in a cell of 0.85 nm² by 25 Å, with a dipole correction. Its k-mesh is 2×2 shifted for structures and 3×3 shifted for energies, which are extrapolated from a Gaussian smearing of 0.2 eV. Each energy had a search for lower electronic states. rev-vdW-DF2's also tested for a magnet, and the other methods have spin only where it found one. Free molecules and solids were relaxed in rev-vdW-DF2 too, in cells and meshes of their own, and each method has one cutoff for them and the slab. Atoms count as bonded within 1.22 times the sum of their covalent radii plus 0.1 Å, and hollows of different stacking aren't told apart. Wavenumbers are with the slab held still, so by the reduced mass the stretch of a bond to one of its atoms is too low, by up to about half where that atom is much the lighter.", "search": "The learned potential PET-MAD relaxed 40 starts, which were made by docking it at random sites. It then tried 16 changes to the lowest. Another learned potential relaxed 96 more starts. DFT relaxed 5 of the proposed structures.", "known_errors": ["Against 9 binding energies of H, O and small molecules on Ru, Rh and Ir, derived from measurements, the mean absolute error was 0.33 eV (29% of the mean size) in rev-vdW-DF2, 0.49 (43%) in r²SCAN+rVV10, 0.33 (29%) in optB88-vdW and 0.29 (25%) in RPBE. In rev-vdW-DF2, all of them were too strong. RPBE's error is mostly that of NH₃ and two alkanes, which it binds too weakly or not at all. In rev-vdW-DF2, 7 differences between them of over 0.2 eV (0.61 on average) were 25% off, and 100% had the right sign. So rev-vdW-DF2 missed our pass mark (0.2 eV and 25%, with differences under 50% off and 85% right in sign). Trends between faces are barely tested. No measured case had a halogen, a precursor or a large ligand, or was on Mo or a compound.", "A random 75 early fragments were searched again, about three times as hard and from another seed. In rev-vdW-DF2 that found a state over 0.1 eV lower (3% of a mean formation energy) in 6 of them, by at most 0.8 eV. The larger ones among them had had about 50 to 65 starts on PET-MAD, where later ones have 112."], "first_starts_that_became_something_else_on_PET-MAD": {"SiH3Si* + 2 H*": 11, "SiHSi* + 4 H*": 10, "SiH2SiH2* + H*": 4, "SiHSiH* + 3 H*": 4, "others": 8}, "formation_energy_eV": {"reaction": "2 SiH4(g) → SiH3SiH2* + 1.5 H2(g)", "rev-vdW-DF2": -1.84, "r²SCAN+rVV10": -1.99, "optB88-vdW": -1.67, "RPBE": -1.01, "range": "0.98 eV, 60% of their mean size (0.32 eV without RPBE)", "signs": "agree"}, "in_rev-vdW-DF2": {"bonded": "Si to 3 Ni; H to 1 Ni (×2)", "bonds_to_the_slab_Å": {"Si1–Ni(s)": [2.19, 2.25, 2.25], "H2–Ni(s)": [1.58], "H3–Ni(s)": [1.58]}, "own_bonds_Å": {"Si1–H2": 1.73, "Si1–H3": 1.73, "Si1–Si4": 2.34, "Si4–H5": 1.49, "Si4–H6": 1.49, "Si4–H7": 1.49}, "bader_charge_e": 0.26, "bader_charges_e": {"Si1": 0.88, "H2": -0.41, "H3": -0.41, "Si4": 2.12, "H5": -0.64, "H6": -0.64, "H7": -0.64}, "work_function_eV": {"clean": 5.33, "with_it": 4.72}, "d_band_centre_of_the_bonded_atoms_when_clean_eV": -1.46, "moment_of_the_cell_μB": {"clean": 41.45, "with_it": 40.29}, "largest_move_of_a_slab_atom_Å": 0.12, "wavenumbers_cm-1": "47 52 105 175 199 234 344 441 483 489 493 831 886 889 907 910 1543 1544 2149 2167 2174", "structure_Å": "Si1 0.00 0.00 1.70; H2 -1.34 1.09 1.64; H3 1.35 1.08 1.65; Si4 -0.02 -0.50 3.99; H5 1.19 -1.32 4.30; H6 -1.26 -1.27 4.28; H7 0.00 0.76 4.79; Ni(s) 0.00 -1.38 0.00; Ni(s) -1.30 0.86 0.08; Ni(s) 1.30 0.86 0.09"}, "doubts": ["Some of these results are doubtful; see the notes after them."], "notes_on_the_results": {"doubts": ["In DFT 3 of its 5 starts didn't stay whole, and the lowest of those became SiH2SiH2* + H*, so this minimum may be a high and short-lived one, whose energy is no guide to how strongly the face binds it."]}, "run_times": ["a search for a fragment's poses with the learned potential PET-MAD (71 atoms): 293 s on 16 vCPUs (AMD EPYC).", "relaxations with a learned potential, and not DFT (71 atoms): 19 s on one shared H100.", "rev-vdW-DF2 relaxation of a slab, 6 runs (64 to 71 atoms): 78 to 655 s each on 16 vCPUs (AMD EPYC, AMD EPYC 9755, Intel Xeon).", "rev-vdW-DF2 single point on a slab, with a search for lower electronic states, 3 runs (64 to 71 atoms): 123 to 237 s each on 16 vCPUs (AMD EPYC).", "r²SCAN+rVV10 single point on a slab, with a search for lower electronic states, 2 runs (64 to 71 atoms): 859 to 1,381 s each on 16 vCPUs (AMD EPYC, Intel Xeon).", "optB88-vdW single point on a slab, with a search for lower electronic states, 2 runs (64 to 71 atoms): 187 to 463 s each on 16 vCPUs (AMD EPYC, Intel Xeon).", "RPBE single point on a slab, with a search for lower electronic states, 2 runs (64 to 71 atoms): 187 to 870 s each on 16 vCPUs (Intel Xeon).", "rev-vdW-DF2 force constants of an adsorbate by finite differences in the DFT code, 2 runs (71 atoms): 343 to 691 s each on 16 vCPUs (AMD EPYC)."]}